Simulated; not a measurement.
{"formula": "Ba4Au3Ge20", "space_group": "Pm-3n", "property": "sound speeds, the Debye temperature, and rough estimates of the thermal conductivity", "method": {"name": "Christoffel's equation for sound, starting from the crystal as relaxed in LAK", "program": "VASP 6.6.1", "in_general": "The elastic constants, from strained cells in the ground state's own method, give the speeds and the Debye temperature. Cahill's model gives the conductivity of a glass, and Slack's formula a rough one for the crystal, with no scattering calculated and the anharmonicity guessed from Poisson's ratio. In our test on 51 measured crystals, with r²SCAN's elastic constants, Slack's was typically off by a factor of 2.6, either way. The ground state's own program gives the stresses. Our own scripts fit the elastic constants to them, and apply the published formulas."}, "structure": {"cell": {"a": 11.042}, "sites": [["Ba", "2a", 0, 0, 0], ["Ba", "6c", 0.25, 0, 0.5], ["Au", "6d", 0.25, 0.5, 0], ["Ge", "16i", 0.1834, 0.1834, 0.1834], ["Ge", "24k", 0, 0.1163, 0.3089]], "relaxed_in": "LAK", "starting_structure": "a calculated one from the Materials Project"}, "values": {"longitudinal_sound_speed_of_a_polycrystal_in_km/s": null, "shear_sound_speed_of_a_polycrystal_in_km/s": null, "Debye_mean_of_the_sound_speeds_in_km/s": null, "highest_sound_speed_in_any_direction_in_km/s": null, "lowest_sound_speed_in_any_direction_in_km/s": null, "acoustic_impedance_of_a_polycrystal_in_MRayl": null, "Debye_temperature_from_the_elastic_constants_in_K": null, "least_lattice_thermal_conductivity_at_300_K_by_Cahill's_model_in_W/(m_K)": null, "lattice_thermal_conductivity_at_300_K_by_Slack's_formula_in_W/(m_K)": null}, "notes_on_the_results": {"notes": ["Sound, from the elastic constants by VASP's LAK: not settled, since a strained cell's calculation failed."]}, "run_times": {"this_calculation": ["The learned potential PET-OMat, finite-difference Hessian to precondition DFT's relaxation (54 atoms): 17 s on 4 vCPUs (AMD EPYC).", "VASP, LAK relaxation in a fixed cell for the elastic constants, unfinished (54 atoms, 6×6×6 k-mesh): 5.0 h on 32 vCPUs (Intel Xeon).", "Together these used 160 vCPU-hours."]}}